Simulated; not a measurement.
{"formula": "Ag2P2O7", "space_group": "C2/c", "property": "infrared spectrum", "method": {"name": "r²SCAN, from the harmonic vibrations at Γ and the Born charges, with those charges from Berry phases, and with the electronic permittivity in HSE06", "program": "dft", "known_error": "In our tests of r²SCAN on 200 measured infrared and Raman lines of 41 crystals, half of the frequencies were within 1.6% and nine in ten within 7%, soft ones worst, but no intensity was compared with a measurement; none of those tests was on a magnet."}, "notes": ["In our tests HSE06's electronic permittivity was 5% below the measured one in MnO, and 7 to 25% below PBEsol+U's in four oxides.", "By symmetry, the optical modes are 13Ag + 14Bg, seen in Raman spectra alone; and 18Au + 18Bu, seen in infrared spectra alone.", "Only a few kinds of bond are examined in naming a mode's motion, so it may also stretch others.", "The lines are at their harmonic, transverse frequencies. Stability away from Γ wasn't calculated. Intensities are areas, averaged over directions and for a mole of the formula as it's written. A relative one has the largest as 100, and is null where symmetry forbids the line. Brackets give the direction of the field that is absorbed. Only the main shares of the kinetic energy are given.", "The remaining notes are on the crystal's structure and ground state.", "r²SCAN can choose the wrong magnetic order, or give one to a crystal that really has none."], "caution": "Some of these results are doubtful; see the notes after them.", "values": {"infrared_active_lines": 36, "strongest_line_cm-1": 1023, "its_intensity_km_per_mol": 1991, "total_intensity_km_per_mol": 9883, "highest_polar_longitudinal_frequency_cm-1": 1208, "lines": [{"frequency_cm-1": 47, "symmetry": "Bu (⊥ b)", "relative_intensity": 0, "raman_active": false, "kinetic_energy": "Ag 85%"}, {"frequency_cm-1": 70, "symmetry": "Au (∥ b)", "relative_intensity": 0, "raman_active": false, "kinetic_energy": "Ag 95%"}, {"frequency_cm-1": 72, "symmetry": "Bg", "relative_intensity": null, "raman_active": true, "kinetic_energy": "O 71%, P 29%", "motion": "shifts P₂O₇ groups"}, {"frequency_cm-1": 76, "symmetry": "Bu (⊥ b)", "relative_intensity": 0, "raman_active": false, "kinetic_energy": "Ag 92%"}, {"frequency_cm-1": 85, "symmetry": "Au (∥ b)", "relative_intensity": 0, "raman_active": false, "kinetic_energy": "Ag 80%"}, {"frequency_cm-1": 90, "symmetry": "Au (∥ b)", "relative_intensity": 0, "raman_active": false, "kinetic_energy": "Ag 72%, O 26%"}, {"frequency_cm-1": 91, "symmetry": "Ag", "relative_intensity": null, "raman_active": true, "kinetic_energy": "O 90%", "motion": "bends P₂O₇ groups"}, {"frequency_cm-1": 108, "symmetry": "Bg", "relative_intensity": null, "raman_active": true, "kinetic_energy": "O 90%", "motion": "turns P₂O₇ groups"}, {"frequency_cm-1": 113, "symmetry": "Bu (⊥ b)", "relative_intensity": 0, "raman_active": false, "kinetic_energy": "O 51%, Ag 33%, P 16%", "motion": "turns P₂O₇ groups"}, {"frequency_cm-1": 126, "symmetry": "Ag", "relative_intensity": null, "raman_active": true, "kinetic_energy": "O 66%, P 34%", "motion": "shifts P₂O₇ groups"}, {"frequency_cm-1": 129, "symmetry": "Au (∥ b)", "relative_intensity": 0, "raman_active": false, "kinetic_energy": "Ag 64%, O 28%"}, {"frequency_cm-1": 142, "symmetry": "Au (∥ b)", "relative_intensity": 0, "raman_active": false, "kinetic_energy": "O 75%, Ag 15%", "motion": "bends P₂O₇ groups"}, {"frequency_cm-1": 145, "symmetry": "Bu (⊥ b)", "relative_intensity": 1, "raman_active": false, "kinetic_energy": "O 79%, Ag 20%", "motion": "turns P₂O₇ groups"}, {"frequency_cm-1": 147, "symmetry": "Bu (⊥ b)", "relative_intensity": 2, "raman_active": false, "kinetic_energy": "Ag 58%, O 37%"}, {"frequency_cm-1": 156, "symmetry": "Au (∥ b)", "relative_intensity": 2, "raman_active": false, "kinetic_energy": "Ag 71%, O 23%"}, {"frequency_cm-1": 177, "symmetry": "Bu (⊥ b)", "relative_intensity": 0, "raman_active": false, "kinetic_energy": "Ag 72%, O 22%"}, {"frequency_cm-1": 177, "symmetry": "Bg", "relative_intensity": null, "raman_active": true, "kinetic_energy": "O 82%, P 18%"}, {"frequency_cm-1": 206, "symmetry": "Bg", "relative_intensity": null, "raman_active": true, "kinetic_energy": "O 70%, P 30%"}, {"frequency_cm-1": 208, "symmetry": "Au (∥ b)", "relative_intensity": 2, "raman_active": false, "kinetic_energy": "Ag 79%, O 16%"}, {"frequency_cm-1": 232, "symmetry": "Ag", "relative_intensity": null, "raman_active": true, "kinetic_energy": "O 96%", "motion": "bends P₂O₇ groups"}, {"frequency_cm-1": 234, "symmetry": "Bu (⊥ b)", "relative_intensity": 7, "raman_active": false, "kinetic_energy": "Ag 61%, O 32%"}, {"frequency_cm-1": 266, "symmetry": "Au (∥ b)", "relative_intensity": 3, "raman_active": false, "kinetic_energy": "O 86%", "motion": "bends P₂O₇ groups"}, {"frequency_cm-1": 269, "symmetry": "Ag", "relative_intensity": null, "raman_active": true, "kinetic_energy": "O 82%, P 18%"}, {"frequency_cm-1": 282, "symmetry": "Bu (⊥ b)", "relative_intensity": 2, "raman_active": false, "kinetic_energy": "O 52%, Ag 27%, P 21%"}, {"frequency_cm-1": 295, "symmetry": "Bg", "relative_intensity": null, "raman_active": true, "kinetic_energy": "O 93%", "motion": "bends P₂O₇ groups"}, {"frequency_cm-1": 316, "symmetry": "Ag", "relative_intensity": null, "raman_active": true, "kinetic_energy": "O 89%", "motion": "bends P₂O₇ groups"}, {"frequency_cm-1": 325, "symmetry": "Bg", "relative_intensity": null, "raman_active": true, "kinetic_energy": "O 92%", "motion": "bends P₂O₇ groups"}, {"frequency_cm-1": 326, "symmetry": "Bu (⊥ b)", "relative_intensity": 0, "raman_active": false, "kinetic_energy": "O 82%", "motion": "bends P₂O₇ groups"}, {"frequency_cm-1": 335, "symmetry": "Au (∥ b)", "relative_intensity": 1, "raman_active": false, "kinetic_energy": "O 70%, Ag 16%", "motion": "bends P₂O₇ groups"}, {"frequency_cm-1": 354, "symmetry": "Au (∥ b)", "relative_intensity": 5, "raman_active": false, "kinetic_energy": "O 72%", "motion": "bends P₂O₇ groups"}, {"frequency_cm-1": 383, "symmetry": "Ag", "relative_intensity": null, "raman_active": true, "kinetic_energy": "O 81%, P 19%", "motion": "bends P₂O₇ groups"}, {"frequency_cm-1": 396, "symmetry": "Bu (⊥ b)", "relative_intensity": 10, "raman_active": false, "kinetic_energy": "O 69%, Ag 21%", "motion": "stretches Ag–O"}, {"frequency_cm-1": 419, "symmetry": "Bg", "relative_intensity": null, "raman_active": true, "kinetic_energy": "O 77%, P 23%", "motion": "bends P₂O₇ groups"}, {"frequency_cm-1": 427, "symmetry": "Au (∥ b)", "relative_intensity": 0, "raman_active": false, "kinetic_energy": "O 63%, P 28%", "motion": "bends P₂O₇ groups"}, {"frequency_cm-1": 428, "symmetry": "Bu (⊥ b)", "relative_intensity": 0, "raman_active": false, "kinetic_energy": "O 75%, P 24%", "motion": "bends P₂O₇ groups"}, {"frequency_cm-1": 435, "symmetry": "Ag", "relative_intensity": null, "raman_active": true, "kinetic_energy": "O 85%, P 15%", "motion": "bends P₂O₇ groups"}, {"frequency_cm-1": 466, "symmetry": "Au (∥ b)", "relative_intensity": 3, "raman_active": false, "kinetic_energy": "O 84%", "motion": "bends P₂O₇ groups"}, {"frequency_cm-1": 496, "symmetry": "Bg", "relative_intensity": null, "raman_active": true, "kinetic_energy": "O 64%, P 36%", "motion": "bends P₂O₇ groups"}, {"frequency_cm-1": 508, "symmetry": "Bu (⊥ b)", "relative_intensity": 19, "raman_active": false, "kinetic_energy": "O 67%, P 29%", "motion": "bends P₂O₇ groups"}, {"frequency_cm-1": 516, "symmetry": "Ag", "relative_intensity": null, "raman_active": true, "kinetic_energy": "O 80%, P 20%", "motion": "bends P₂O₇ groups"}, {"frequency_cm-1": 544, "symmetry": "Bg", "relative_intensity": null, "raman_active": true, "kinetic_energy": "O 84%, P 16%", "motion": "bends P₂O₇ groups"}, {"frequency_cm-1": 546, "symmetry": "Bu (⊥ b)", "relative_intensity": 23, "raman_active": false, "kinetic_energy": "O 73%, P 24%", "motion": "bends P₂O₇ groups"}, {"frequency_cm-1": 552, "symmetry": "Au (∥ b)", "relative_intensity": 0, "raman_active": false, "kinetic_energy": "O 79%, P 17%", "motion": "bends P₂O₇ groups"}, {"frequency_cm-1": 570, "symmetry": "Bg", "relative_intensity": null, "raman_active": true, "kinetic_energy": "O 82%, P 18%", "motion": "bends P₂O₇ groups"}, {"frequency_cm-1": 590, "symmetry": "Bu (⊥ b)", "relative_intensity": 14, "raman_active": false, "kinetic_energy": "O 83%", "motion": "bends P₂O₇ groups"}, {"frequency_cm-1": 608, "symmetry": "Ag", "relative_intensity": null, "raman_active": true, "kinetic_energy": "O 84%, P 16%", "motion": "bends P₂O₇ groups"}, {"frequency_cm-1": 633, "symmetry": "Au (∥ b)", "relative_intensity": 4, "raman_active": false, "kinetic_energy": "O 84%", "motion": "bends P₂O₇ groups"}, {"frequency_cm-1": 710, "symmetry": "Au (∥ b)", "relative_intensity": 9, "raman_active": false, "kinetic_energy": "P 50%, O 49%", "motion": "stretches P–O symmetrically"}, {"frequency_cm-1": 711, "symmetry": "Ag", "relative_intensity": null, "raman_active": true, "kinetic_energy": "P 50%, O 50%", "motion": "stretches P–O symmetrically"}, {"frequency_cm-1": 856, "symmetry": "Bg", "relative_intensity": null, "raman_active": true, "kinetic_energy": "O 80%, P 20%", "motion": "stretches P–O antisymmetrically"}, {"frequency_cm-1": 857, "symmetry": "Bu (⊥ b)", "relative_intensity": 41, "raman_active": false, "kinetic_energy": "O 81%, P 19%", "motion": "stretches P–O antisymmetrically"}, {"frequency_cm-1": 939, "symmetry": "Bu (⊥ b)", "relative_intensity": 69, "raman_active": false, "kinetic_energy": "O 82%, P 18%", "motion": "stretches P–O antisymmetrically"}, {"frequency_cm-1": 946, "symmetry": "Ag", "relative_intensity": null, "raman_active": true, "kinetic_energy": "O 67%, P 33%", "motion": "stretches P–O"}, {"frequency_cm-1": 948, "symmetry": "Bg", "relative_intensity": null, "raman_active": true, "kinetic_energy": "O 91%", "motion": "stretches P–O"}, {"frequency_cm-1": 950, "symmetry": "Au (∥ b)", "relative_intensity": 35, "raman_active": false, "kinetic_energy": "O 67%, P 33%", "motion": "stretches P–O"}, {"frequency_cm-1": 1023, "symmetry": "Bu (⊥ b)", "relative_intensity": 100, "raman_active": false, "kinetic_energy": "O 78%, P 22%", "motion": "stretches P–O"}, {"frequency_cm-1": 1053, "symmetry": "Ag", "relative_intensity": null, "raman_active": true, "kinetic_energy": "O 73%, P 27%", "motion": "stretches P–O"}, {"frequency_cm-1": 1054, "symmetry": "Au (∥ b)", "relative_intensity": 4, "raman_active": false, "kinetic_energy": "O 73%, P 27%", "motion": "stretches P–O"}, {"frequency_cm-1": 1061, "symmetry": "Bg", "relative_intensity": null, "raman_active": true, "kinetic_energy": "O 66%, P 34%", "motion": "stretches P–O antisymmetrically"}, {"frequency_cm-1": 1114, "symmetry": "Bu (⊥ b)", "relative_intensity": 52, "raman_active": false, "kinetic_energy": "O 59%, P 41%", "motion": "stretches P–O antisymmetrically"}, {"frequency_cm-1": 1126, "symmetry": "Au (∥ b)", "relative_intensity": 86, "raman_active": false, "kinetic_energy": "O 58%, P 42%", "motion": "stretches P–O antisymmetrically"}, {"frequency_cm-1": 1136, "symmetry": "Bg", "relative_intensity": null, "raman_active": true, "kinetic_energy": "O 58%, P 42%", "motion": "stretches P–O antisymmetrically"}, {"frequency_cm-1": 1137, "symmetry": "Ag", "relative_intensity": null, "raman_active": true, "kinetic_energy": "O 57%, P 43%", "motion": "stretches P–O antisymmetrically"}]}, "structure": {"cell": {"a": 13.695, "b": 5.066, "c": 8.607, "beta": 97.22}, "sites": [["Ag", "4a", 0, 0, 0], ["Ag", "4c", 0.25, 0.25, 0], ["P", "8f", 0.1069, 0.3888, 0.2622], ["O", "4e", 0, 0.5317, 0.25], ["O", "8f", 0.1101, 0.2701, 0.0963], ["O", "8f", 0.1117, 0.1819, 0.3896], ["O", "8f", 0.1829, 0.3958, 0.7847]], "relaxed_in": "r²SCAN", "starting_structure": "a guess, made by putting other elements into another crystal's structure, and relaxing or resizing it with learned potentials"}, "ground_state": {"method": "r²SCAN", "program": "dft", "energy_above_hull_meV_per_atom": 0, "magnetic_order": "ferrimagnetic"}, "notes_on_the_results": {"notes": ["The second strongest line, at 1126 cm⁻¹, is 86% as strong as the strongest, so a small error could make them change places.", "The Born charges, as means over directions and each element's atoms, are 2.26 for Ag, 4.24 for P and −1.86 for O. A line's dipole needn't follow from the mean Born charges, since their principal values run from 1.07 to 3.42 for Ag, from 3.24 to 5.17 for P and from −3.72 to −0.75 for O.", "The remaining notes are on the crystal's structure and ground state.", "Its opposed Ag moments are equal, as in an antiferromagnet, and it counts as ferrimagnetic only because no symmetry relates their sites.", "Without a U, the gap in r²SCAN of a compound with moments on an open d shell can be several times too narrow."]}, "run_times": {"this_property": ["r²SCAN finite-difference Γ-point phonons with their ground state (22 atoms, 162 k-points, spin-polarised): 26 min on 16 vCPUs (Intel Xeon).", "r²SCAN single point with Berry-phase polarisation, 34 runs (22 atoms, 320 k-points, spin-polarised): 38 s to 2.7 min each on 16 vCPUs, summing to 48 min.", "HSE06 single point (22 atoms, 30 k-points, spin-polarised): 64 s on 16 vCPUs (Intel Xeon).", "HSE06 DFPT permittivity and Born charges with their ground state (22 atoms, 30 k-points, further k-points of its own for the field's response, spin-polarised): 17 min on 32 vCPUs (Intel Xeon).", "Together these used 29 vCPU-hours."]}}